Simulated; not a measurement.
{"formula": "ScZr2Ga", "space_group": "P4/mmm", "property": "plasma frequency and Fermi velocity", "method": {"name": "r²SCAN", "program": "The DFT code and BoltzTraP2 26.3.1", "known_error": "In our tests on 28 metals, its plasma frequencies missed the measured ones by 13% in the median and were mostly too high, most of all in the magnets Fe and FeSn, at 1.7 and 2.6 times the measured."}, "notes": ["BoltzTraP2 interpolated the bands from 792 irreducible k-points. The sums over the Fermi surface are at 300 K, without spin–orbit coupling. The plasma frequency is Drude's, unscreened. All electrons are taken to have one mean free path λ, which isn't calculated. Correlations that make electrons heavier are left out.", "These are the figures of the magnetic order that is given, and can change much with that order."], "caution": "The crystal's structure or ground state is in some doubt; see the notes after the results.", "structure": {"cell": {"a": 4.332, "c": 4.361}, "sites": [["Sc", "1a", 0, 0, 0], ["Zr", "2e", 0, 0.5, 0.5], ["Ga", "1c", 0.5, 0.5, 0]], "relaxed_in": "r²SCAN", "starting_structure": "a calculated one from the Alexandria database"}, "values": {"plasma_frequency_eV": 3.28, "rms_fermi_velocity_1e5_m_per_s": 2.95, "resistivity_times_mean_free_path_1e-16_ohm_m2": 15.3, "lowest_plasma_frequency_eV": 3.21, "highest_plasma_frequency_eV": 3.31, "resistivity_times_mean_free_path_along_best_axis_1e-16_ohm_m2": 14.6, "resistivity_times_mean_free_path_along_worst_axis_1e-16_ohm_m2": 16.9}, "ground_state": {"method": "r²SCAN", "program": "dft", "energy_above_hull_meV_per_atom": 83, "magnetic_order": "antiferromagnetic", "kind_of_order_is_decided_in_this_method": false}, "notes_on_the_results": {"notes": ["The plasma frequency is 3.31 eV in the ab plane and 3.21 along c, with a root mean square of 3.28. On their own k-mesh, these sums have 0.97 states per eV and atom at the Fermi level.", "The resistivity times λ is 14.6 × 10⁻¹⁶ Ω m² in the ab plane and 16.9 along c, with a harmonic mean of 15.3.", "The remaining notes are on the crystal's structure and ground state.", "The magnetic order is undecided, since the lowest states are too close to rank with confidence. DFT often gives a metal weak moments that the real one lacks, so this one's may not be real."]}, "run_times": {"this_property": ["r²SCAN single point with band energies, 7 runs (8 atoms, 1,280 k-points, spin-polarised): from 26 s (bands at 126 k-points) to 53 s (bands at 792 k-points) on 16 vCPUs (AMD EPYC), summing to 4.2 min.", "BoltzTraP2, band interpolation and Boltzmann transport, 4 runs (8 atoms, 16 bands): from 5 s (56 irreducible k-points) to 9 s (792 irreducible k-points) on 4 vCPUs (AMD EPYC), summing to 25 s.", "Together these used 69 vCPU-minutes."]}}